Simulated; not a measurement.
{"formula": "LiBa2AlS4", "space_group": "P2_1/m", "property": "Seebeck coefficient against doping and temperature", "of": {"carriers": "electrons"}, "method": {"name": "Boltzmann equation at a constant relaxation time, on HSE06's bands with spin–orbit coupling, as our own script fitted them to its levels and r²SCAN's", "program": "The DFT code and BoltzTraP2 26.3.1", "known_error": "In our only tests with gaps over 1 eV in r²SCAN, on three oxides and TiCoSb, whose gaps reach 2.2 eV, it fell short of all 14 measured coefficients, typically by a third."}, "notes": ["BoltzTraP2 interpolated the bands from 398 k-points that symmetry leaves distinct, and misses further points near the edges by about 1 meV.", "Each mass is that of one parabolic band with as many electrons and the same conductivity or Seebeck coefficient.", "The values without an axis are for grains of all orientations side by side. In so low a symmetry the axes are the conductivity's principal ones, which are found anew at each doping and temperature.", "While one sign of carrier conducts, the coefficient depends on how the relaxation time changes with energy, and not on its length. The second set of values has scattering in proportion to the density of states, which in doped crystals missed measurements by more, nearly always falling short, and sometimes had the wrong sign.", "The highest power factor is sought among the dopings of 10¹⁷ to 10²¹ per cm³ that give the coefficient the carriers' own sign, and leave the Fermi level within 0.5 eV of the gap.", "Doping only moves the Fermi level in the static crystal's bands, which is crude at 10²¹ per cm³. Phonon drag and polarons are left out, and whether the crystal can be so doped or so heated isn't calculated.", "The remaining notes are on the crystal's structure and ground state.", "The gap in r²SCAN+rVV10 is typically 20 to 30% too narrow, by our tests."], "caution": "Some of these results are doubtful; see the notes after them.", "values": {"net_doping_per_cm3": [1e+18, 1e+19, 1e+20, 1e+21], "seebeck_coefficient_microvolt_per_K": {"300 K": [-408, -217, -71, null], "600 K": [-499, -303, -128, null], "900 K": [-553, -356, -171, null]}, "seebeck_coefficient_with_scattering_by_density_of_states_microvolt_per_K": {"300 K": [-359, -174, -47, null], "600 K": [-450, -257, -92, null], "900 K": [-503, -307, -128, null]}, "seebeck_coefficient_by_axis_microvolt_per_K": {"best conducting": {"300 K": [-409, -218, -72, null], "600 K": [-500, -305, -130, null], "900 K": [-555, -358, -174, null]}, "second": {"300 K": [-409, -218, -71, null], "600 K": [-499, -303, -128, null], "900 K": [-553, -356, -171, null]}, "third": {"300 K": [-407, -215, -69, null], "600 K": [-495, -300, -124, null], "900 K": [-546, -350, -164, null]}}, "conductivity_over_relaxation_time_1e18_per_ohm_m_s": {"300 K": [0.057, 0.57, 5.6, null], "600 K": [0.056, 0.56, 5.5, null], "900 K": [0.055, 0.55, 5.4, null]}, "conductivity_over_relaxation_time_by_axis_1e18_per_ohm_m_s": {"best conducting": {"300 K": [0.082, 0.82, 8.0, null], "600 K": [0.081, 0.81, 8.0, null], "900 K": [0.08, 0.8, 7.9, null]}, "second": {"300 K": [0.056, 0.56, 5.5, null], "600 K": [0.055, 0.55, 5.4, null], "900 K": [0.054, 0.54, 5.3, null]}, "third": {"300 K": [0.034, 0.34, 3.2, null], "600 K": [0.033, 0.33, 3.1, null], "900 K": [0.031, 0.31, 3.0, null]}}, "fermi_level_above_the_conduction_band_bottom_eV": {"300 K": [-0.06, 0.01, 0.15, null], "600 K": [-0.17, -0.04, 0.13, null], "900 K": [-0.3, -0.12, 0.1, null]}, "conductivity_mass_in_electron_masses": {"300 K": [0.49, 0.49, 0.51, null], "600 K": [0.5, 0.5, 0.51, null], "900 K": [0.51, 0.51, 0.52, null]}, "seebeck_mass_in_electron_masses": {"300 K": [0.52, 0.52, 0.53, null], "600 K": [0.52, 0.52, 0.53, null], "900 K": [0.53, 0.53, 0.53, null]}, "highest_power_factor_over_relaxation_time_1e10_W_per_m_K2_s": {"300 K": 3.2, "600 K": 9.0, "900 K": 16}, "doping_at_that_power_factor_per_cm3": {"300 K": 3e+19, "600 K": 1e+20, "900 K": 2e+20}, "seebeck_coefficient_at_that_power_factor_microvolt_per_K": {"300 K": -129, "600 K": -131, "900 K": -132}, "gap_of_these_bands_eV": 3.17}, "structure": {"cell": {"a": 7.207, "b": 6.938, "c": 8.212, "beta": 106.55}, "sites": [["Li", "2e", 0.2179, 0.25, 0.3054], ["Ba", "2e", 0.741, 0.25, 0.4355], ["Ba", "2e", 0.7604, 0.25, 0.9406], ["Al", "2e", 0.2203, 0.25, 0.8028], ["S", "2e", 0.3911, 0.25, 0.0807], ["S", "2e", 0.3998, 0.25, 0.6157], ["S", "4f", 0.0128, 0.0027, 0.7465]], "relaxed_in": "r²SCAN+rVV10", "starting_structure": "a calculated one from the Open Quantum Materials Database"}, "ground_state": {"method": "r²SCAN+rVV10", "program": "dft", "energy_above_hull_meV_per_atom": 0, "magnetic_order": "none"}, "notes_on_the_results": {"notes": ["The bands are r²SCAN's, corrected by a fit to HSE06's own levels at 37 k-points. Near the edges the fit misses a point that is left out of it by about 1 meV, on average.", "The bands have a gap of 3.17 eV, against a gap of 2.63 eV in r²SCAN with spin–orbit coupling.", "Within 0.3 eV of their bottom, the conduction bands have minima at the zone-boundary point k = (0.5, 0, 0) (one valley). Here k is in the reciprocal axes of the conventional cell. Valleys with a barrier of under 15 meV between them count as one.", "A null Seebeck coefficient at one doping is where the Fermi level would lie over 0.5 eV beyond the gap, which wasn't calculated."]}, "run_times": {"this_property": ["r²SCAN single point (16 atoms, 24 k-points): 8 s on 4 vCPUs (AMD EPYC).", "r²SCAN single point (16 atoms, 96 k-points): 6 s on 16 vCPUs (AMD EPYC).", "r²SCAN single point with band energies, 2 runs (16 atoms, 24 k-points): 7 s (bands at 31 k-points) and 11 s (bands at 85 k-points) on 16 vCPUs (AMD EPYC).", "r²SCAN single point with band energies (16 atoms, 24 k-points, bands at 10 k-points): 12 s on 4 vCPUs (AMD EPYC).", "r²SCAN+SOC single point with band energies, 6 runs (16 atoms, 24 k-points): from 8 s (bands at 6 k-points) to 94 s (bands at 131 k-points) on 16 vCPUs, summing to 5.3 min.", "Gaussian-process model of a hybrid's correction to the bands, 3 runs: 4 s each on 4 vCPUs (AMD EPYC), summing to 12 s.", "HSE06+SOC single point with band energies, 2 runs (16 atoms, 12 k-points, light settings): 79 s (bands at 13 k-points) and 93 s (bands at 18 k-points) on 16 vCPUs (AMD EPYC).", "BoltzTraP2, band interpolation and Boltzmann transport (16 atoms, 13 bands, 398 irreducible k-points): 7 s on 4 vCPUs (AMD EPYC).", "BoltzTraP2, band interpolation and search for valleys (16 atoms, 13 bands, 398 irreducible k-points): 3 s on 4 vCPUs (AMD EPYC).", "Together these used 2.3 vCPU-hours."]}}